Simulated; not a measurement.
{"formula": "CaVAsO6", "space_group": "P-31c", "property": "band gap", "method": {"name": "HSE06, without phonons or spin–orbit coupling, but for the values that name the coupling", "program": "dft", "known_error": "In our tests on 25 oxides of early transition metals to which it gave 2 to 4 eV, HSE06 missed the measured gap, mostly an edge of absorption, by 0.4 eV on average, and was usually too wide."}, "notes": ["HSE06's band edges were sought on its k-mesh, at points where the ground state's bands lie at or near their edges, and where its own levels pointed to a narrower gap. So a place that symmetry doesn't fix is usually taken from those bands, and is only rough.", "Coordinates of k are in the reciprocal axes of the conventional cell."], "structure": {"cell": {"a": 4.913, "c": 10.053}, "sites": [["Ca", "2b", 0, 0, 0], ["V", "2c", "1/3", "2/3", 0.25], ["As", "2d", "2/3", "1/3", 0.25], ["O", "12i", 0.0067, 0.383, 0.6476]], "relaxed_in": "r²SCAN", "starting_structure": "a calculated one from the Alexandria database"}, "values": {"band_gap_eV": 3.11, "gap_type": "indirect", "valence_top_at": "near k = (0.37, 0, 0)", "conduction_bottom_at": "Γ", "least_direct_gap_eV": 3.15, "least_direct_gap_at": "Γ", "band_gap_with_spin_orbit_eV": 3.11}, "ground_state": {"method": "r²SCAN", "program": "dft", "energy_above_hull_meV_per_atom": 62, "band_gap_eV": 1.97, "magnetic_order": "none"}, "notes_on_the_results": {"notes": ["Spin–orbit coupling doesn't change the gap in r²SCAN on this structure, and so is taken not to change HSE06's."]}, "run_times": {"this_property": ["HSE06 single point with band energies (18 atoms, 48 k-points, bands at 3 k-points): 26 s on 16 vCPUs (AMD EPYC).", "r²SCAN+SOC single point with band energies (18 atoms, 48 k-points, with a search for the band edges over many further k-points): 12 s on 16 vCPUs (AMD EPYC).", "Together these used 10 vCPU-minutes.", "Of these, the runs added for a study of the band edges with spin–orbit coupling (methods run: r²SCAN+SOC) used 3.2 vCPU-minutes.", "A calculation may also rest on runs that weren't added for it."]}}